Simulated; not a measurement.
{"formula": "Cs2NaRhCl6", "space_group": "Fm-3m", "property": "relaxed structure and formation energy", "method": {"name": "r²SCAN+rVV10", "program": "dft"}, "notes": ["A learned potential took the relaxation's first steps, and DFT finished it. No distortion of lower symmetry was looked for, except any that an order of spins or orbitals brings, so the crystal may be unstable against one.", "The hull is built from a list of measured and predicted phases of these elements, in the same method. Most of those were relaxed by a learned potential and then loosely by DFT, which in a few left the potential's cell as it was.", "In our tests the cohesive energies of 22 transition metals missed by 0.4 eV per atom on average, and a compound carries its elements' errors in proportion.", "The formation energy is relative to bcc Cs, bcc Na, fcc Rh and Cl₂ molecules.", "Our list of phases has no other structure of this formula, so none was compared.", "In our tests on compounds of Rh, Ir, Pd, Pt or Au with oxygen or a halogen, the gap in r²SCAN+rVV10 was typically 30 to 50% narrower than HSE06's, which may itself be too wide."], "values": {"formation_energy_eV_per_atom": -1.799, "energy_above_hull_meV_per_atom": 0, "cohesive_energy_eV_per_atom": 3.44, "band_gap_eV": 1.7, "gap_is_direct": true, "least_direct_gap_eV": 1.7, "density_g_per_cm3": 3.79, "volume_Å3_per_atom": 26.49, "magnetic_order": "none", "dimensions_of_bonding": 3, "is_polar": false, "nearest_neighbours_Å": {"Rh–Cl": 2.36, "Na–Cl": 2.74, "Cs–Cl": 3.61}, "neighbours": {"Cs": "12 Cl at 3.61 Å [CsCl₁₂ cuboctahedron]", "Na": "6 Cl at 2.74 Å [NaCl₆ octahedron]", "Rh": "6 Cl at 2.36 Å [RhCl₆ octahedron]", "Cl": "1 Rh at 2.36 Å, 1 Na at 2.74 Å and 4 Cs at 3.61 Å"}, "lowest_mixture_of_other_formulas": [{"formula": "Cs3Rh2Cl9", "space_group": "P6_3/mmc", "share_of_atoms": 0.7, "formation_energy_eV_per_atom": -1.616, "structure_is_from": "Alexandria"}, {"formula": "NaCl", "space_group": "Fm-3m", "share_of_atoms": 0.2, "formation_energy_eV_per_atom": -2.147, "structure_is_from": "the Materials Project"}, {"formula": "CsCl", "space_group": "Pm-3m", "share_of_atoms": 0.1, "formation_energy_eV_per_atom": -2.341, "structure_is_from": "the Materials Project"}], "energy_above_that_mixture_meV_per_atom": -4}, "structure": {"cell": {"a": 10.195}, "sites": [["Cs", "8c", 0.25, 0.25, 0.25], ["Na", "4a", 0, 0, 0], ["Rh", "4b", 0.5, 0.5, 0.5], ["Cl", "24e", 0.2687, 0, 0]], "relaxed_in": "r²SCAN+rVV10", "before_relaxation": {"source": "a calculated one from the Alexandria database", "space_group": "Fm-3m", "cell": {"a": 10.448}, "sites": [["Cs", "8c", 0.25, 0.25, 0.25], ["Na", "4a", 0, 0, 0], ["Rh", "4b", 0.5, 0.5, 0.5], ["Cl", "24e", 0.2718, 0, 0]]}}, "notes_on_the_results": {"notes": ["Through its 6 Cl, Na shares corners with 6 Rh. Through its 6 Cl, Rh shares corners with 6 Na. That count leaves out Cs.", "The relaxed crystal is itself among the listed phases, one from Alexandria.", "No moments survive from a start with parallel spins.", "The band gap is direct, at X."], "on_the_method": {"known_error": "On compounds with a large volume per atom in our tests, it missed measured formation enthalpies by 0.06 eV per atom and volumes by 1.7% on average. Its competing phases and elements may have used any of our builds. Put on one zero, their energies agreed within 0.13 meV per atom in nine of ten, but about one magnetic run in fifty ended in another state."}}, "run_times": {"relaxation_and_ground_state": ["The learned potential PET-MAD, first guess at the structure, which DFT may not use (10 atoms): 13 s on 4 vCPUs (Intel Xeon).", "r²SCAN+rVV10 single point, 2 runs (10 atoms): 6 s (5×5×5 k-mesh) and 12 s (4×4×4 k-mesh, spin-polarised) on 4 vCPUs (Intel Xeon).", "r²SCAN+rVV10 relaxation (10 atoms, 4×4×4 k-mesh, 5 steps): 12 s on 4 vCPUs (Intel Xeon).", "r²SCAN+rVV10 single point with band energies, 2 runs (10 atoms, 4×4×4 k-mesh): 7 s (bands at 3 k-points) and 9 s (bands at 21 k-points) on 4 vCPUs (Intel Xeon).", "Together these used 3.9 vCPU-minutes."]}}